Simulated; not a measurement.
{"formula": "CaGeO3", "space_group": "P-1", "property": "electronic permittivity and Born charges", "method": {"name": "HSE06 perturbation theory, with the ions held, on the structure from r²SCAN", "program": "dft", "known_error": "In our tests of HSE06 on 19 crystals without moments, the electronic permittivity was typically 2% from the measured one, and at worst 35% too low."}, "notes": ["The indices and the reflectance, at normal incidence, hold well below the gap and above the vibrations, and the polarisability is by Clausius and Mossotti's relation. A single permittivity is a mean over directions, and the single index and the reflectance follow from the mean electronic permittivity. The principal indices are listed lowest first, and the birefringence is their spread.", "Tensors have x along a and y in the plane of a and b, and a Born tensor is that of the atom at its site's listed position, with a row for each direction of the field. An element's sites are numbered in the structure's order.", "The structure's stability wasn't tested in HSE06.", "The remaining notes are on the crystal's structure and ground state.", "A real form can lie above another if it is made at high pressure or temperature. DFT can also misrank two forms, as r²SCAN puts rutile above anatase, and hcp Co above bcc.", "The gap in r²SCAN is typically 20 to 30% too narrow, by our tests."], "values": {"electronic_permittivity": 2.83, "refractive_index": 1.68, "principal_refractive_indices": [1.672, 1.675, 1.698], "birefringence": 0.026, "reflectance_below_the_gap": 0.065, "electronic_polarisability_Å3_per_formula_unit": 6.54, "electronic_permittivity_tensor": [[2.82, 0, 0.04], [0, 2.81, 0], [0.04, 0, 2.86]], "born_charges_e": [{"site": "Ca1", "mean": 2.41, "tensor": [[2.49, 0, 0.02], [0, 2.33, -0.01], [0.05, 0, 2.42]]}, {"site": "Ca2", "mean": 2.41, "tensor": [[2.37, 0.15, 0.08], [0.13, 2.52, 0.01], [0.06, -0.13, 2.33]]}, {"site": "Ca3", "mean": 2.38, "tensor": [[2.37, -0.17, 0.09], [-0.14, 2.42, -0.01], [0.07, 0.13, 2.36]]}, {"site": "Ge1", "mean": 3.17, "tensor": [[3.01, 0.14, 0.02], [0.22, 3.33, 0.04], [-0.17, -0.06, 3.16]]}, {"site": "Ge2", "mean": 3.15, "tensor": [[3.0, -0.14, 0.04], [-0.24, 3.31, -0.02], [-0.15, 0.05, 3.13]]}, {"site": "Ge3", "mean": 3.13, "tensor": [[3.11, -0.01, -0.17], [0, 3.19, -0.03], [0.32, 0, 3.09]]}, {"site": "O1", "mean": -1.86, "tensor": [[-2.13, 0.12, -0.33], [0.19, -1.67, 0.22], [-0.2, 0.1, -1.78]]}, {"site": "O2", "mean": -1.87, "tensor": [[-2.12, -0.12, -0.35], [-0.19, -1.69, -0.22], [-0.21, -0.09, -1.79]]}, {"site": "O3", "mean": -1.81, "tensor": [[-1.23, -0.01, 0.01], [-0.02, -1.8, -0.17], [0.03, -0.1, -2.38]]}, {"site": "O4", "mean": -1.74, "tensor": [[-1.19, 0.01, -0.05], [0.02, -1.74, 0.18], [-0.01, 0.12, -2.3]]}, {"site": "O5", "mean": -1.91, "tensor": [[-1.13, 0.02, -0.07], [0.02, -3.19, -0.02], [-0.09, -0.01, -1.41]]}, {"site": "O6", "mean": -1.8, "tensor": [[-1.79, 0, -0.22], [0, -1.54, -0.03], [-0.46, -0.03, -2.07]]}, {"site": "O7", "mean": -1.88, "tensor": [[-2.5, 0.01, 0.07], [0.01, -1.61, 0.03], [0.14, 0.01, -1.54]]}, {"site": "O8", "mean": -1.89, "tensor": [[-2.13, -0.44, 0.44], [-0.58, -1.92, 0.75], [0.32, 0.54, -1.62]]}, {"site": "O9", "mean": -1.88, "tensor": [[-2.12, 0.42, 0.43], [0.57, -1.93, -0.73], [0.32, -0.51, -1.6]]}]}, "structure": {"cell": {"a": 7.301, "b": 7.543, "c": 8.135, "alpha": 103.48, "beta": 94.7, "gamma": 90.12}, "sites": [["Ca", "2i", 0.0305, 0.2536, 0.0123], ["Ca", "2i", 0.2586, 0.9269, 0.7078], ["Ca", "2i", 0.2614, 0.4261, 0.7085], ["Ge", "2i", 0.222, 0.5558, 0.3223], ["Ge", "2i", 0.225, 0.1063, 0.3184], ["Ge", "2i", 0.4464, 0.7739, 0.0947], ["O", "2i", 0.0259, 0.5736, 0.192], ["O", "2i", 0.0278, 0.0238, 0.1884], ["O", "2i", 0.2252, 0.6373, 0.538], ["O", "2i", 0.2306, 0.1268, 0.5321], ["O", "2i", 0.2589, 0.3197, 0.2707], ["O", "2i", 0.289, 0.7257, 0.9195], ["O", "2i", 0.3167, 0.2291, 0.9039], ["O", "2i", 0.4185, 0.6295, 0.2387], ["O", "2i", 0.421, 0.9971, 0.2261]], "relaxed_in": "r²SCAN", "starting_structure": "a measured one from the Crystallography Open Database"}, "ground_state": {"method": "r²SCAN", "program": "dft", "energy_above_hull_meV_per_atom": 12, "magnetic_order": "none"}, "notes_on_the_results": {"notes": ["The field's k-mesh was a little too coarse. So the response is corrected by two thirds of the change that r²SCAN shows from that mesh to a converged one, since HSE06's electronic permittivity changed by about that share in our tests. Uncorrected, its mean is 2.82.", "The remaining notes are on the crystal's structure and ground state.", "The crystal lies 12 meV per atom above another structure of this formula, one from the Materials Project in space group I4_1/a."]}, "run_times": {"this_property": ["HSE06 single point (30 atoms, 8 k-points): 97 s on 16 vCPUs (Intel Xeon).", "HSE06 DFPT permittivity and Born charges with their ground state (30 atoms, 8 k-points): 22 min on 16 vCPUs (AMD EPYC).", "r²SCAN DFPT permittivity and Born charges with their ground state, 2 runs (30 atoms): 2.2 min (8 k-points) and 3.4 min (24 k-points, 32-point k-mesh for the field's response in a reduced basis) on 16 vCPUs (AMD EPYC).", "Together these used 7.9 vCPU-hours."]}}